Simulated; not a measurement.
{"formula": "Ca2AuSb", "space_group": "Fm-3m", "property": "point defect", "of": {"defect": "interstitial H"}, "method": {"name": "DD-RSH-CAM supercell at one k-point, with the atoms held where r²SCAN+rVV10 left them after a search in PBEsol, and corrected for its size", "program": "VASP 6.6.1, with our DFT code for the band gap and the permittivities, and pydefect 0.10.1 for the correction", "known_error": "Hydrogen's levels were 0.13 eV from measured ones on average in eight semiconductors."}, "notes": ["Only its likeliest places were calculated, so a lower one may have been missed. Only the nearest neighbours are listed, so longer bonds may be left out.", "A shallow level's depth isn't the hybrid's own, since the model takes its mass and permittivity from the study in r²SCAN.", "The remaining notes are on the crystal's structure and ground state.", "The ground state's two gaps alone don't show whether spin–orbit coupling has inverted the bands.", "Without spin–orbit coupling, a narrow gap in r²SCAN+rVV10 of a compound of Sb, Te, Hg or Tl can be too wide as well as too narrow.", "With spin–orbit coupling a gap in r²SCAN+rVV10 is usually too narrow, unless the bands are inverted, so it needn't be nearer the real one than the gap without."], "values": {"host_band_gap_eV": 0.18, "stable_charges": [1, 0], "transition_levels": [{"charges": "+1/0", "above_valence_band_eV": 0.18, "below_conduction_band_eV": 0.0, "kind": "shallow donor"}]}, "structure": {"cell": {"a": 7.446}, "sites": [["Ca", "8c", 0.25, 0.25, 0.25], ["Au", "4a", 0, 0, 0], ["Sb", "4b", 0.5, 0.5, 0.5]], "relaxed_in": "r²SCAN+rVV10", "starting_structure": "a calculated one from the Open Quantum Materials Database"}, "ground_state": {"method": "r²SCAN+rVV10", "program": "our DFT code", "energy_above_hull_meV_per_atom": 43, "magnetic_order": "none"}, "notes_on_the_results": {"notes": ["Charges from +1 to −1 were calculated, in a supercell of 48 atoms whose images lie 10.5 Å apart. There, at one mean-value k-point, away from Γ, VASP relaxed eleven defect structures with PBEsol, and then, with r²SCAN+rVV10, the best at each charge that the defect held. A relaxation stops, often at its first step in the second functional, once it is predicted to gain under 4 meV more in the first or 8 meV in the second, and that gain is counted. One that runs out of steps may have up to 50 meV left. The size correction (after Kumagai and Oba) uses a static permittivity of 47. Across a direct gap of only 0.50 eV that permittivity may be too large, and so the correction too small.", "VASP then ran DD-RSH-CAM on three of the defect's structures and on the perfect cell, with the atoms held. Those are the states that were stable in r²SCAN or might become so, and the hybrid hasn't tested any other charge. The valence-band top is the perfect cell's highest level, moved by r²SCAN's step from its k-point to the true top, and the gap of 0.2 eV is DD-RSH-CAM's by our DFT code. These values leave out spin–orbit coupling, which narrows the ground state's gap by 0.38 eV. DD-RSH-CAM's share of exact exchange falls from 100% at short range to 3% at long range, which is the inverse of the crystal's electronic permittivity, and is half way between at 0.4 Å. Where a band edge is made of d levels whose shell isn't full, DD-RSH-CAM's gap can be far too wide: by 1 to 3 eV in the monoxides from MnO to NiO (Liu et al., 2020, J. Phys.: Condens. Matter 32, 015502). In our tests it is 0.7 eV too wide in TiO₂, whose shell is empty, and in LiCoO₂, whose cobalt has no moment, it is 6.5 eV where HSE06 gives 4.2.", "As the Fermi level rises through the gap, the defect's charge goes from +1 to 0. (+1/0) is shallow: no deeper state of its electron was found, and a hydrogen-like model with a calculated band mass of 0.38 free-electron masses binds it by under 0.01 eV. No negative state was found to be stable in the gap (though the crossing (+1/−1) lies only 0.02 eV inside the conduction band).", "Counting from the valence-band top, the study from r²SCAN+rVV10's energies, in HSE06's gap of 0.4 eV, has (+1/−1) at 0.12 eV. That puts (+1/−1) 0.23 eV below HSE06's conduction-band bottom.", "At a charge of +1, it has 1 Au at 1.72 Å.", "The remaining notes are on the crystal's structure and ground state.", "Another structure of this formula, one from our own calculations in space group P2_1/m, lies 42 meV per atom below the crystal."]}, "run_times": {"this_property": ["Our DFT code, r²SCAN DFPT permittivity and Born charges with their ground state (4 atoms, 7×7×7 k-mesh, 11×11×11 k-mesh for the density and further k-points of its own for the field's response): 72 s on 4 vCPUs (AMD EPYC).", "Our DFT code, RPA@r²SCAN dielectric matrix at one q-point with its ground state (4 atoms, 2×2×2 k-mesh, 926 empty bands, 150 eV screening cutoff): 4 s on 16 vCPUs (AMD EPYC).", "Our DFT code, DD-RSH-CAM single point (4 atoms, 5×5×5 k-mesh): 22 s on 16 vCPUs (Intel Xeon).", "Our DFT code, DD-RSH-CAM's screened stand-in single point with band energies (4 atoms, 5×5×5 k-mesh, bands at 2 k-points): 25 s on 16 vCPUs (Intel Xeon).", "Our DFT code, r²SCAN single point, 2 runs (4 atoms): 5 s (5×5×5 k-mesh) and 6 s (7×7×7 k-mesh) on 4 vCPUs (AMD EPYC).", "Our DFT code, r²SCAN single point with band energies, 4 runs (4 atoms, 6×6×6 k-mesh): from 6 s (bands at 18 k-points) to 7 s (bands at 21 k-points) on 4 vCPUs (AMD EPYC), summing to 26 s.", "Our DFT code, HSE06 single point with band energies (4 atoms, 5×5×5 k-mesh, bands at 3 k-points): 13 s on 16 vCPUs (AMD EPYC).", "Our DFT code, r²SCAN single point with band energies (4 atoms, 6×6×6 k-mesh, bands at 4 k-points): 6 s on 4 vCPUs (Intel Xeon).", "Our DFT code, r²SCAN DFPT Γ-point phonons, permittivity and Born charges with their ground state (4 atoms, 7×7×7 k-mesh, 11×11×11 k-mesh for the density and further k-points of its own for the field's response): 2.2 min on 4 vCPUs (Intel Xeon).", "pydefect, finite-size charge corrections, 13 runs: 2 to 4 s each on 4 vCPUs, summing to 34 s.", "Its runs, timed or not, include those on the perfect crystal, and the semilocal search for the defect's structures."]}}